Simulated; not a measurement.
{"formula": "RbNa3Be4Cl12", "space_group": "R32", "property": "refractive index and optical absorption", "method": {"name": "r²SCAN+rVV10 by independent particles, moved to HSE06's gap, without excitons, local fields, phonons or spin–orbit coupling", "program": "dft", "known_error": "In our tests on 54 crystals with direct gaps over 1.2 eV, it missed the refractive index measured below the gap by 3% on average, while Abbe numbers were about a quarter too high, and absorption near the edge was often only half the measured."}, "notes": ["The onsets rest on HSE06's gap, which is too narrow in such halides, and leave out excitons, which lower a real edge and so take back part of that error. In our tests on five, that gap lay from 1.5 eV under the measured edge of absorption to 0.3 above it.", "The remaining notes are on the crystal's structure and ground state.", "The gap of a halide in r²SCAN+rVV10 is typically 25 to 35% too narrow, by our tests."], "values": {"refractive_index_at_long_wavelengths": 1.56, "electronic_permittivity": 2.44, "refractive_index_at_589_nm": 1.58, "refractive_index_at_589_nm_by_polarisation": {"across c": 1.6, "along c": 1.54}, "birefringence_at_long_wavelengths": 0.057, "birefringence_at_589_nm": 0.06, "abbe_number": 53, "onset_of_direct_absorption_at_1_per_μm_eV": 7.33, "onset_above_band_gap_eV": 0.41, "onset_of_direct_absorption_at_10_per_μm_eV": 7.81, "direct_absorption_at_589_nm_per_μm": 0, "efficiency_of_an_ideal_solar_cell_0.5_μm_thick_by_direct_absorption_percent": 0.0}, "structure": {"cell": {"a": 13.31, "c": 10.228}, "sites": [["Rb", "3a", 0, 0, 0], ["Na", "9d", 0.5539, 0, 0], ["Be", "3b", 0, 0, 0.5], ["Be", "9e", 0.4429, 0, 0.5], ["Cl", "9e", 0.5878, 0, 0.5], ["Cl", "9e", 0.8556, 0, 0.5], ["Cl", "18f", 0.0332, 0.2211, 0.1754]], "relaxed_in": "r²SCAN+rVV10", "starting_structure": "a calculated one from the Alexandria database"}, "ground_state": {"method": "r²SCAN+rVV10", "program": "dft", "energy_above_hull_meV_per_atom": 68, "magnetic_order": "none"}, "notes_on_the_results": {"notes": ["Every transition is moved up by 0.80 eV, which makes the least direct gap 6.92 eV, as in HSE06. That is also its band gap.", "The transition across r²SCAN+rVV10's least direct gap, at Γ, is weak: its Kane energy 2|p|²/m is 0.02 eV, as a mean over polarisations (0.00 across c and 0.05 along c). The first transition at that point whose mean Kane energy is 1 eV or more lies 0.38 eV higher.", "Direct absorption that is under 1 per μm, but can still matter in a thick piece, begins at the least direct gap of 6.92 eV.", "Some polarisation reaches 1 per μm at 7.31 eV, and at 7.40 eV all of them do, a spread of 0.09 eV. By axis, it is first reached at 7.31 eV across c and 7.40 eV along c.", "Up to 14 eV, the mean ε₂, smoothed by 0.1 eV, has peaks of 2.8 at 8.5 eV and 4.3 at 11.5 eV."]}, "run_times": {"this_property": ["HSE06 single point with band energies (20 atoms, 3×3×3 k-mesh, bands at 3 k-points): 58 s on 16 vCPUs (Intel Xeon).", "r²SCAN+rVV10 single point with independent-particle optics (20 atoms, 54 k-points, 166 bands, k·p interpolation between the k-points): 3.5 min on 4 vCPUs (Intel Xeon).", "r²SCAN+rVV10 single point with independent-particle optics (20 atoms, 54 k-points, 1 k-point for the optics, 60 empty bands): 1.7 min on 4 vCPUs (Intel Xeon).", "Together these used 36 vCPU-minutes."]}}